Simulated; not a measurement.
{"formula": "Sr6Pd5O15", "space_group": "C2", "property": "point defect", "of": {"defect": "O vacancy", "site": ["O", "4c", 0.1395, 0.8477, 0.8505]}, "method": {"name": "DD-RSH-CAM supercell at one k-point, with the atoms held where r²SCAN left them after a search in PBEsol, and corrected for its size", "program": "VASP 6.6.1, with our DFT code for the band gap and the permittivities, and pydefect 0.10.1 for the correction", "known_error": "Seven anion vacancies' levels were 0.2 eV from measured ones on average."}, "notes": ["Only the nearest neighbours are listed, so longer bonds may be left out.", "The remaining notes are on the crystal's structure and ground state.", "In our tests on compounds of Rh, Ir, Pd, Pt or Au with oxygen or a halogen, the gap in r²SCAN was typically 30 to 50% narrower than HSE06's, which may itself be too wide."], "caution": "Some of these results are doubtful; see the notes after them.", "structure": {"cell": {"a": 10.645, "b": 9.627, "c": 7.097, "beta": 98.26}, "sites": [["Sr", "2a", 0, 0, 0], ["Sr", "2b", 0, 0.8209, 0.5], ["Sr", "4c", 0.1719, 0.3314, 0.8392], ["Sr", "4c", 0.1874, 0.4801, 0.3458], ["Pd", "2a", 0, 0.5992, 0], ["Pd", "4c", 0.0963, 0.1616, 0.403], ["Pd", "4c", 0.2065, 0.6687, 0.7898], ["O", "2b", 0, 0.3206, 0.5], ["O", "4c", 0.0328, 0.5903, 0.7254], ["O", "4c", 0.0791, 0.0869, 0.6609], ["O", "4c", 0.1119, 0.2435, 0.1483], ["O", "4c", 0.1395, 0.8477, 0.8505], ["O", "4c", 0.1875, 0.9988, 0.3027], ["O", "4c", 0.1918, 0.5991, 0.0462], ["O", "4c", 0.2275, 0.7345, 0.5205]], "relaxed_in": "r²SCAN", "starting_structure": "a guess, made by putting other elements into another crystal's structure, and relaxing or resizing it with learned potentials"}, "values": {"host_band_gap_eV": 3.74, "stable_charges": null, "transition_levels": [{"charges": "+1/0", "above_valence_band_eV": 1.43, "below_conduction_band_eV": 2.31}, {"charges": "0/-1", "above_valence_band_eV": 2.07, "below_conduction_band_eV": 1.67}, {"charges": "-1/-3", "above_valence_band_eV": null, "below_conduction_band_eV": null}, {"charges": "-3/-4", "above_valence_band_eV": null, "below_conduction_band_eV": null}]}, "ground_state": {"method": "r²SCAN", "program": "our DFT code", "energy_above_hull_meV_per_atom": 10, "magnetic_order": "none"}, "notes_on_the_results": {"notes": ["Charges from +2 to −4 were calculated, in a supercell of 52 atoms whose images lie 9.5 Å apart. There, at one mean-value k-point, away from Γ, VASP relaxed 15 defect structures with PBEsol, and then, with r²SCAN, the best at each charge that the defect held. A relaxation stops, often at its first step in the second functional, once it is predicted to gain under 4 meV more in the first or 8 meV in the second, and that gain is counted. One that runs out of steps may have up to 50 meV left. The size correction (after Kumagai and Oba) uses a static permittivity of 15 to 20 by axis. Of three sites it is on the one that is lowest at a charge of 0, by 0.84 and 0.97 eV in PBEsol. Its other charges were started only there, and on another site its levels may differ. Of the eight sites that O has, only three were calculated.", "VASP then ran DD-RSH-CAM on seven of the defect's structures and on the perfect cell, with the atoms held. Those are the states that were stable in r²SCAN or might become so, and the hybrid hasn't tested any other charge. The valence-band top is the perfect cell's highest level, moved by r²SCAN's step from its k-point to the true top, and the gap of 3.7 eV is DD-RSH-CAM's by our DFT code. DD-RSH-CAM's share of exact exchange falls from 100% at short range to 18% at long range, which is the inverse of the crystal's electronic permittivity, and is half way between at 0.3 Å. Where a band edge is made of d levels whose shell isn't full, DD-RSH-CAM's gap can be far too wide: by 1 to 3 eV in the monoxides from MnO to NiO (Liu et al., 2020, J. Phys.: Condens. Matter 32, 015502). In our tests it is 0.7 eV too wide in TiO₂, whose shell is empty, and in LiCoO₂, whose cobalt has no moment, it is 6.5 eV where HSE06 gives 4.2.", "The study in r²SCAN has these doubts. At a charge of −3, but for the move of the conduction-band bottom to HSE06's, electrons are bound hardly more deeply than in the perfect crystal, if at all, and may lie on the host. So that charge isn't counted. The closed shell at a charge of −2 came out unstable beside a stable open one, from whose structure it wasn't started. So a lower form or spin of it may have been missed, and its energy and levels aren't settled. Whether a charge more negative than −2 is stable isn't known, since that turns on an energy that this method can't give. The hybrid ran only on its structures, so a level beside a charge of −2 and −3 isn't settled here either.", "As the Fermi level rises through the gap, the defect's charge seems to go from +1 to 0, then −1, then −3, then −4. (+1/0) lies 1.43 eV above the valence-band top and 2.31 eV below the conduction-band bottom. (0/−1) lies 2.07 eV above the valence-band top and 1.67 eV below the conduction-band bottom. (−1/−3) isn't settled, and came out 2.35 eV above the valence-band top and 1.39 eV below the conduction-band bottom. It takes more than one electron at once (negative U), and there the charge −2 lies 0.45 eV higher. (−3/−4) isn't settled, and came out 2.39 eV above the valence-band top and 1.35 eV below the conduction-band bottom.", "Counting from the valence-band top, the study from r²SCAN's energies, in HSE06's gap of 2.5 eV, has (+2/+1) at 0.28 eV; (+1/0) at 0.97 eV; (0/−1) at 1.72 eV; (−1/−3) at 2.03 eV; (−3/−4) at 2.04 eV. That puts (+2/+1) 2.26 eV, (+1/0) 1.58 eV, (0/−1) 0.83 eV, (−1/−3) 0.52 eV and (−3/−4) 0.51 eV below HSE06's conduction-band bottom. Not all of that study's levels are settled.", "At a charge of 0, its nearest Pd (at first 1.94 Å away) moves about 0.25 Å inwards. At a charge of −1, with one unpaired electron and 53% of the atoms' spin on one Pd, its nearest Pd (at first 1.94 Å away) moves about 0.35 Å inwards. At a charge of +1, with one unpaired electron and 58% of the atoms' spin on one O, its nearest Pd (at first 1.94 Å away) moves about 0.3 Å inwards. At a charge of −3, with one unpaired electron and 53% of the atoms' spin on one Pd, its nearest Pd (at first 1.94 Å away) moves about 0.2 Å inwards. At a charge of −4, one O atom nearby moves 1.0 Å, to lie between two empty sites, and then has 1 Pd at 2.03 Å and 1 Sr at 2.38 Å, while 3 other O atoms move 0.5 to 0.6 Å.", "At a charge of +2, DD-RSH-CAM leaves a force of 1.3 eV/Å, net of any in the perfect cell, on an atom of a localised state that misses being stable by 0.30 eV, so that state might gain up to some tenths of an eV by relaxing.", "In the study in r²SCAN, the last electron at a charge of −1 is bound hardly more deeply, if at all, than one that traps itself in the perfect crystal, which gains perhaps 0.74 eV with its self-interaction avoided. So it may belong or pass to the host, and that charge may not be stable."]}, "run_times": {"this_property": ["Our DFT code, r²SCAN DFPT permittivity and Born charges with their ground state (26 atoms, 75 k-points, further k-points of its own for the field's response): 41 s on 16 vCPUs (AMD EPYC).", "Our DFT code, RPA@r²SCAN dielectric matrix at one q-point with its ground state (26 atoms, 2 k-points, 1,501 empty bands, 150 eV screening cutoff): 36 s on 16 vCPUs (AMD EPYC).", "Our DFT code, DD-RSH-CAM single point (26 atoms, 50 k-points): 8.8 min on 16 vCPUs (Intel Xeon).", "Our DFT code, DD-RSH-CAM's screened stand-in single point with band energies (26 atoms, 50 k-points, bands at 1 k-point): 8.2 min on 16 vCPUs (Intel Xeon).", "Our DFT code, r²SCAN single point (26 atoms, 30 k-points): 36 s on 4 vCPUs (Intel Xeon).", "Our DFT code, HSE06 single point with band energies (26 atoms, 50 k-points, bands at 1 k-point): 5.1 min on 16 vCPUs (Intel Xeon).", "Our DFT code, r²SCAN single point with band energies (26 atoms, 54 k-points, bands at 4 k-points): 18 s on 16 vCPUs (Intel Xeon).", "Our DFT code, r²SCAN DFPT Γ-point phonons, permittivity and Born charges with their ground state (26 atoms, 75 k-points, further k-points of its own for the field's response): 4.2 min on 16 vCPUs (Intel Xeon).", "pydefect, finite-size charge corrections, 24 runs: 2 to 4 s each on 4 vCPUs, summing to 65 s.", "Its runs, timed or not, include those on the perfect crystal, and the semilocal search for the defect's structures."]}}